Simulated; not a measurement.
{"formula": "PbSn2As2", "space_group": "R-3m", "property": "electric field gradients and quadrupole couplings", "method": {"name": "r²SCAN+rVV10", "program": "dft", "known_error": "In our tests on 74 crystals, 83 quadrupole couplings of various elements lay typically 10% from the measured ones, and within 25% four times in five, though small ones can be far off."}, "notes": ["The gradients are for atoms at rest. Vzz is the tensor's principal value of largest size. A coupling is the size of eQVzz/h, for the isotope's tabulated quadrupole moment Q (Stone, IAEA, INDC(NDS)-0833, 2021).", "Spin–orbit coupling is left out, which can move the gradients at and beside Pb and Sn. In our tests it moved some heavy elements' by next to nothing, and Bi's in Bi₂Se₃ by over half.", "We haven't compared a gradient at Pb with measurement, so the known error doesn't cover it."], "caution": "Some of these results are doubtful; see the notes after them.", "structure": {"cell": {"a": 4.135, "c": 26.61}, "sites": [["Pb", "3a", 0, 0, 0], ["Sn", "6c", 0, 0, 0.2081], ["As", "6c", 0, 0, 0.4055]], "relaxed_in": "r²SCAN+rVV10", "starting_structure": "a calculated one from the Alexandria database"}, "values": {"sites": {"Pb": {"Vzz_1e21_V_per_m2": -2.43, "asymmetry": 0.0}, "Sn": {"Vzz_1e21_V_per_m2": -4.97, "asymmetry": 0.0}, "As": {"Vzz_1e21_V_per_m2": -0.16, "asymmetry": 0.0, "Vzz_axis": "along c", "isotope": "75As", "quadrupole_coupling_size_MHz": 1.2, "highest_NQR_line_MHz": 0.602}}}, "ground_state": {"method": "r²SCAN+rVV10", "program": "dft", "energy_above_hull_meV_per_atom": 0, "magnetic_order": "none"}, "notes_on_the_results": {"notes": ["At As, a coarser mesh of k-points changes the gradient by 11%.", "By Löwdin's projections, As's p orbital along the axis of Vzz holds 1.23 electrons, and the two across it 1.21 each on average. These counts move charge from anions to cations, so they compare only between sites with like neighbours, and to about 0.03 electron. In our tests an imbalance of under 0.2 electron followed the gradient poorly.", "At Pb and Sn, a coarser mesh of k-points may change the gradient by up to a quarter, or by 0.04 × 10²¹ V/m² where it is small."]}, "run_times": {"this_property": ["r²SCAN+rVV10 single point with electric field gradients (5 atoms, 3,200 k-points): 21 s on 16 vCPUs (Intel Xeon).", "r²SCAN+rVV10 single point with electric field gradients (5 atoms, 1,350 k-points): 21 s on 4 vCPUs (Intel Xeon).", "r²SCAN+rVV10 single point (5 atoms, 722 k-points): 25 s on 4 vCPUs (Intel Xeon).", "Together these used 8.7 vCPU-minutes."]}}